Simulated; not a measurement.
{"formula": "FeOSe", "space_group": "P2_1/c", "property": "lattice thermal conductivity", "of": {"temperature_K": 600}, "method": {"name": "the phonons' Boltzmann equation with three-phonon, four-phonon and isotope scattering but none by electrons or spins, and wave-like tunnelling between branches, on forces from r²SCAN", "program": "The DFT code, phono3py 4.13 and FourPhonon 1.3, with our own scripts for the force constants", "known_error": "In our tests near 300 K, some in PBEsol, crystals that were too anharmonic for this method or had imaginary modes came out at 0.3 to 4 times the measured value."}, "notes": ["The crystal is taken as perfectly ordered, and any mixing of its elements on one kind of site, as in a solid solution, would usually lower the conductivity, and greatly if their masses differ widely.", "The forces are those of the antiferromagnetic state that was calculated, at 0 K. Heat that the spins carry is left out, and so is their scattering of phonons. That scattering would lower the lattice's part, above all where the spins are disordered. In our test at 300 K, MnF₂, MnO and MnTe, and NiO and Fe₂O₃ with a U, came out at 0.7 to 1.4 times their measured conductivities, but Cr₂O₃ at 3.4 times.", "As calculated, the crystal has no gap, or one of under 0.1 eV. Heat that electrons carry, which is most of a good metal's, is left out, and so is their scattering of phonons.", "Wavevectors q are in the reciprocal axes of the conventional cell.", "The remaining notes are on the crystal's structure and ground state.", "r²SCAN can choose the wrong magnetic order, or give one to a crystal that really has none."], "caution": "Some of these results are doubtful; see the notes after them.", "structure": {"cell": {"a": 5.741, "b": 5.471, "c": 5.617, "beta": 104.6}, "sites": [["Fe", "4e", 0.206, 0.0194, 0.2331], ["O", "4e", 0.1501, 0.1094, 0.8492], ["Se", "4e", 0.3221, 0.5995, 0.1756]], "relaxed_in": "r²SCAN", "starting_structure": "a calculated one from the Alexandria database"}, "values": {"conductivity_W_per_m_K": null}, "ground_state": {"method": "r²SCAN", "program": "dft", "energy_above_hull_meV_per_atom": 460, "magnetic_order": "antiferromagnetic"}, "notes_on_the_results": {"notes": ["The conductivity isn't settled, since in displacements as large as thermal motion's at 600 K the cubic forces are 32.4% of the harmonic ones, and we trust force constants of the lattice at rest only up to 30%. The fitted force constants give no imaginary phonon.", "Its phonons' widths are on average 14.9% of their frequencies, where we trust this perturbation theory only up to 8%. The solution itself came to 1.21 W/(m K), as a mean over directions. That and the figures below may be far off, and count as no values. In our tests, crystals that were too anharmonic mostly came out at 0.4 to 0.9 times their measured conductivities, but CuI at 4 times. The force constants were fitted to the forces in 118 randomly displaced supercells, without the long-range forces of Born charges, for which the crystal's gap in r²SCAN is too narrow.", "By direction, the solution came to 1.10 W/(m K) along a, 1.21 along b and 1.35 along c, and its principal values are 1.06, 1.21 and 1.35. The lowest lies 8° from the normal to b and c.", "The heat capacity is 2.84 MJ/(m³ K). In displacements as large as classical thermal motion's, the cubic forces are 32% of the harmonic ones. The strongest bonds set that figure, which says little of a loosely held atom. Over all the modes, most of which carry little heat, the phonons' widths are on average 14.9% of their frequencies. Four-phonon collisions make 15% of the scattering of those that carry the heat.", "Half of the heat is carried by phonons below 51 cm⁻¹, and nine tenths below 141, in a spectrum that reaches 410 and whose widest gap runs from 341 to 363. Half is carried by free paths of over 6.2 nm, in modes that hold 0.68% of the heat capacity. Half is carried by phonons that are faster than 2.5 km/s, and half by those that live longer than 2.3 ps. These medians follow whichever modes still carry the heat, so more scattering can raise them.", "By frequency, in steps of 20 cm⁻¹ from zero, the shares of the heat are 15, 22, 23, 15, 8, 4, 3, 3, 2 and 2%, with 3% above 200. By branch, counted from the lowest at each wavevector, the first 6 carry 32, 25, 19, 4, 2 and 2%, and the other 30 together 16%.", "These are the 8 modes with the largest shares of the heat on this mesh of 729 wavevectors, each with its number of equivalent wavevectors, its frequency, speed and lifetime, and their joint share: branch 1 at q = (1/9, 0, 0), ×2, 18 cm⁻¹, 2.7 km/s, 49 ps, 5.0%; branch 2 at q = (0, 0, 1/9), ×2, 18 cm⁻¹, 2.7 km/s, 36 ps, 3.8%; branch 2 at q = (1/9, 0, 0), ×2, 18 cm⁻¹, 2.7 km/s, 20 ps, 2.1%; branch 3 at q = (1/9, 0, −1/9), ×2, 47 cm⁻¹, 5.5 km/s, 4.3 ps, 1.9%; branch 1 at q = (1/9, 1/9, 0), ×4, 24 cm⁻¹, 2.5 km/s, 11 ps, 1.8%; branch 3 at q = (0, 0, 1/9), ×2, 36 cm⁻¹, 5.3 km/s, 4.3 ps, 1.8%; branch 3 at q = (1/9, 1/9, 0), ×4, 48 cm⁻¹, 5.0 km/s, 2.8 ps, 1.8%; branch 1 at q = (0, 1/9, 0), ×2, 15 cm⁻¹, 2.2 km/s, 23 ps, 1.7%. The modes nearest Γ also stand for the longer waves that the mesh misses, so their shares, and those of the lowest frequencies, depend on the mesh.", "It would be 12% higher without four-phonon scattering, the same with one isotope of each element, and the same by relaxation times. Tunnelling between modes gives 32% of it, or 0.38 W/(m K), which is left out of the shares of the heat above. Our own correction for the longest sound waves, which phono3py's mesh samples poorly, gives 10% of the conductivity. In grains of 100 nm, whose walls scatter every phonon, it is 1.09 W/(m K), or 90% as much. That includes 0.38 W/(m K) of tunnelling, which was calculated again with the walls' scattering added to the modes' widths. Of the heat in those grains, tunnelling aside, half is carried below 57 cm⁻¹ and nine tenths below 153, and the lowest three branches carry 72%. With tunnelling, the conductivity within such a grain is 0.94 W/(m K) along a, 1.13 along b and 1.23 along c. Tunnelling isn't calculated again for the mean values without four-phonon scattering and with one isotope of each element, but is held at 0.38 W/(m K).", "By the fitted force constants, the lowest optical mode at Γ is 75 cm⁻¹, with 62% of its kinetic energy on Se and 36% on Fe; and the lowest mode of the waves that double the cell, at q = (0, 1/2, 0), is 57 cm⁻¹, with 54% of its kinetic energy on Se and 41% on Fe. A mode can be low because its atoms are heavy, so these shares needn't show which atom is held most loosely.", "At 600 K its phonons are strongly damped. Heat then also shifts their frequencies, which is left out, and can change the value by a third or more.", "A separate calculation of its harmonic spectrum, by frozen waves, found no imaginary mode at its own wavevectors.", "The remaining notes are on the crystal's structure and ground state.", "Without a U, the gap in r²SCAN of a compound with moments on an open d shell can be several times too narrow."]}, "run_times": {"this_property": ["Drawing of randomly displaced supercells: 2 s on 4 vCPUs (AMD EPYC).", "r²SCAN single point, 122 runs (spin-polarised): from 34 s (36 atoms, 36 k-points) to 2.9 min (60 atoms, 72 k-points) on 16 vCPUs, summing to 2.7 h.", "phono3py and FourPhonon, phonon Boltzmann transport with three-phonon scattering and randomly sampled four-phonon processes, after a fit of force constants to given forces (12 atoms, 729 three-phonon q-points): 9.8 min on 16 vCPUs (AMD EPYC).", "Together these used 46 vCPU-hours."]}}